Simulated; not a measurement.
{"formula": "CaTbInBr6", "space_group": "P-31c", "property": "refractive index and optical absorption", "method": {"name": "r²SCAN+rVV10 by independent particles, moved to HSE06's gap, without excitons, local fields, phonons or spin–orbit coupling", "program": "our DFT code", "known_error": "We have no test with 4f electrons held in the core, and in our tests on 54 other crystals with direct gaps over 1.2 eV, it missed the refractive index measured below the gap by 3% on average."}, "notes": ["The 4f electrons of Tb are held in the core, so every transition from or to them is missing, and the real crystal can absorb light below these onsets.", "Spin–orbit coupling, which is left out, may lower the onsets.", "The onsets share the error of HSE06's gap. In our tests on six semiconductors with 4f electrons in the core, HSE06's gap was narrower than the measured one, mostly an edge of absorption, by 0.35 eV on average and by up to 0.6.", "The remaining notes are on the crystal's structure and ground state.", "Tb is calculated as trivalent, with its 4f electrons held in the core, so their moment and levels are left out. Its PAW file is pslibrary's, regenerated with an added f projector that was set by agreement with VASP.", "The gap in r²SCAN+rVV10 is usually too narrow, but the 4f levels that are left out, above all Pr's and Tb's, can really lie inside a wide gap, and make the real one narrower still."], "structure": {"cell": {"a": 7.363, "c": 13.575}, "sites": [["Ca", "2c", "1/3", "2/3", 0.25], ["Tb", "2d", "2/3", "1/3", 0.25], ["In", "2b", 0, 0, 0], ["Br", "12i", 0.0077, 0.3739, 0.63]], "relaxed_in": "r²SCAN+rVV10", "starting_structure": "a calculated one from the Alexandria database"}, "values": {"refractive_index_at_long_wavelengths": 1.91, "electronic_permittivity": 3.66, "refractive_index_at_589_nm": 1.98, "birefringence_at_long_wavelengths": 0.006, "birefringence_at_589_nm": 0.004, "abbe_number": 18, "onset_of_direct_absorption_at_1_per_μm_eV": 4.02, "onset_above_band_gap_eV": 0.26, "onset_of_direct_absorption_at_10_per_μm_eV": 4.21, "direct_absorption_at_589_nm_per_μm": 0, "efficiency_of_an_ideal_solar_cell_0.5_μm_thick_by_direct_absorption_percent": 0.0}, "ground_state": {"method": "r²SCAN+rVV10", "program": "our DFT code", "energy_above_hull_meV_per_atom": 23, "magnetic_order_without_4f_moments": "none"}, "notes_on_the_results": {"notes": ["Every transition is moved up by 0.56 eV, which makes the least direct gap 3.98 eV, as in HSE06. The band gap in HSE06 is 3.76 eV, and without phonons nothing is absorbed between the two.", "The transition across r²SCAN+rVV10's least direct gap, at Γ, is allowed: its Kane energy 2|p|²/m is 1.15 eV, as a mean over polarisations (1.7 across c and 0.00 along c). That is summed over the 2 transitions within about 0.03 eV of the lowest.", "Some polarisation reaches 1 per μm at 4.00 eV, and at 4.12 eV all of them do, a spread of 0.12 eV. By axis, it is first reached at 4.00 eV across c and 4.12 eV along c.", "Up to 11 eV, the mean ε₂, smoothed by 0.1 eV, has 5 peaks, of which the lowest in energy and the most prominent are 3.8 at 4.4 eV, 4.8 at 6.0 eV, 3.9 at 8.4 eV and 3.8 at 9.2 eV."]}, "run_times": {"this_property": ["Our DFT code, HSE06 single point with band energies (18 atoms, 12 k-points, bands at 4 k-points): 3.4 min on 16 vCPUs (Intel Xeon).", "Our DFT code, r²SCAN+rVV10 single point with independent-particle optics (18 atoms, 32 k-points, 204 bands, k·p interpolation between the k-points): 3.0 min on 4 vCPUs (Intel Xeon).", "Our DFT code, r²SCAN+rVV10 single point with independent-particle optics (18 atoms, 32 k-points, 1 k-point for the optics, 64 empty bands): 71 s on 4 vCPUs (Intel Xeon).", "Together these used 71 vCPU-minutes."]}}